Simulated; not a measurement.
{"property": "adsorption energy", "adsorbate": "ZnEt2", "adsorbate_name": "diethylzinc", "adsorbate_formula": "C4H10Zn", "surface": "TiN(111), with a full layer of F in the places of the next N", "series": ["Adsorption of ZnEt2 on TiN(111), changing how the surface is ended"], "definition": "The energy of the slab with one adsorbate, less those of the relaxed clean slab and the free adsorbate, so that a negative one means binding. It has no zero-point, thermal or spin–orbit term.", "method": "Plane-wave PAW DFT, with a dipole correction and Gaussian smearing of 0.2 eV, extrapolated to none. r²SCAN+rVV10 relaxed the slabs at a cutoff of 570 eV with a shifted 2×2 mesh, and their energies are single points with a shifted 3×3 mesh. rev-vdW-DF2 and vdW-DF2 each relaxed the lowest structure and its references again, with no search of its own (so a looser form may be lower in it) and with the slab scaled to its own lattice, at 510 eV (570 for vdW-DF2). The free adsorbate is in a box, at Γ with 0.01 eV of smearing, relaxed from a conformer that the learned potential OrbMol chose. The DFT code's cutoffs are the middle of a smooth edge, and its single points have its search for lower electronic states. The slab's runs have no spin.", "slab": "The slab was cut from the bulk crystal, with 7 atomic layers, of which 4 are Ti. The lowest 3 are held at the bulk's places. A held layer of O covers its back. Its cell has 48 Ti, 36 N, 12 F and 12 O, and one adsorbate on one side, which is 1.08 per nm².", "search": "The learned potential PET-MAD with D3 and another learned potential proposed poses from 240 starts and 48 further moves. DFT took a few steps in 10 trials, and went on to relax 4. The search was for the whole molecule, and didn't look for its reactions, whose products may lie much lower. Starts were put in contact, so a barrier may lie between the gas and a structure here.", "known_errors": "This sort of face wasn't checked against measurements. On others r²SCAN+rVV10 mostly bound small adsorbates too strongly, with mean errors of 23% for atoms, radicals and CO on bare metals, 31% for other molecules there and 41% on bare conducting compounds. Against the RPA on its own structures, on Cu, Ru, Mo and TiN, r²SCAN+rVV10 bound molecules more strongly by 0.42 eV on average (44%, in 38 cases), and atoms and radicals by 0.45 eV (12%, in 17). rev-vdW-DF2 did so by 21% and 13%. In 70 random cases, two searches that were at least as thorough as this one differed by over 0.05 eV in five (by up to 1.2 eV, or about 50%), and in a sixth only one of them found a minimum with the molecule whole. So a lower structure is missed in a few per cent or more. In 25 cases, 1.3 to 2 times the area moved the energy by 0.02 eV on average (1%), and 0.19 at most. On ten metallic faces two more held layers moved CO's and O's energies by 0.06 eV on average (2%), and by 0.13 at most.", "notes": ["The full, ordered layer is an idealised ending."], "adsorption_energy_eV": {"r²SCAN+rVV10": -0.47, "rev-vdW-DF2": -0.39, "vdW-DF2": -0.45}, "agreement": "The 3 functionals agree on the sign. They span 0.08 eV, or 17% of r²SCAN+rVV10's value.", "in_r²SCAN+rVV10": {"geometry": {"about": "A bond here is a distance within 0.4 Å of the sum of two covalent radii, or 0.3 Å with H.", "binding": "No atom of it is within bonding distance of the surface, and it has no ordinary hydrogen bond.", "pair_that_comes_nearest_to_a_bond_ang": {"adsorbate Zn to surface F": 2.91}, "height_of_its_lowest_C_over_the_outermost_F_ang": 2.93, "largest_move_in_the_slab_but_for_H_ang": {"F": 0.02}, "shortest_distance_to_its_periodic_images_ang": 3.98}, "parts_of_the_energy_eV": {"straining_the_slab": 0.01, "straining_the_adsorbate": 0.01, "between_its_periodic_images_without_the_slab": -0.01, "joining_the_two_in_those_shapes": -0.48}, "rVV10's_term_within_the_whole_eV": -0.37, "bader_charges_e": {"net_on_the_adsorbate's_atoms": 0.03}, "dipole_of_the_free_adsorbate_debye": 0.04, "work_function_clean_and_covered_eV": [4.33, 4.37], "structure": {"about": "In Å, from the slab's nearest atom, with z along the outward normal.", "cell_ang": [[10.347, 0.0, 0.0], [-5.174, 8.961, 0.0], [0.0, 0.0, 33.0]], "adsorbate": ["Zn -2.59 1.59 2.93", "C -3.50 4.37 2.93", "C -2.24 3.49 2.96", "H -3.25 5.43 2.85", "H -4.15 4.13 2.08", "H -4.10 4.24 3.83", "H -1.66 3.71 3.86", "H -1.59 3.73 2.12", "C -1.69 -1.21 2.95", "C -2.94 -0.32 2.96", "H -1.08 -1.06 3.84", "H -1.95 -2.27 2.91", "H -1.05 -1.00 2.08", "H -3.59 -0.56 2.11", "H -3.54 -0.54 3.86"], "nearest_atoms_of_the_slab": ["F 0.00 0.00 0.00", "F -2.60 4.50 -0.09", "F -2.61 -1.49 -0.09", "F -5.18 2.98 0.00", "F -5.18 0.03 0.05", "F 0.00 3.01 0.05", "F -2.62 1.51 0.02", "F -5.18 6.00 0.05", "Ti -4.40 4.51 -1.25", "Ti -1.69 2.95 -1.25", "F 0.00 5.97 0.00", "F -2.63 7.48 0.01", "Ti -1.72 0.06 -1.25", "Ti -4.40 -1.46 -1.25", "F -2.62 -4.46 0.01", "Ti 0.83 -1.51 -1.26"]}}, "as_the_other_functionals_relaxed_it": {"rev-vdW-DF2": {"lattice_longer_by_percent": 0.1, "distance_from_its_Zn_to_F_ang": 3.1}, "vdW-DF2": {"lattice_longer_by_percent": 2.5, "distance_from_its_Zn_to_F_ang": 3.09}}, "orbital_levels_from_the_vacuum_eV": {"about": "An empty level within 1.2 eV of the vacuum is left out.", "r²SCAN+rVV10": {"free_adsorbate": {"highest_filled": -5.64}}}, "runs_below": "They are those on the slab with its adsorbate, and any that ran out of memory. The references' had like inputs, and are left out with their warnings. The first steps were stopped after six on purpose, which the DFT code can call a failure.", "run_times": ["run in the DFT code that needed more memory, 2 runs: 34 to 539 s each on 8 vCPUs (AMD EPYC).", "relaxations with a learned potential, and not DFT (123 atoms): 34 s on one shared H100.", "search for poses with the learned potential PET-MAD-S 1.6.0 and D3 (123 atoms): 927 s on 16 vCPUs (AMD EPYC).", "r²SCAN+rVV10 first steps from several poses in the DFT code, 3 runs (123 atoms): 949 to 1,925 s each on 8 vCPUs (Intel Xeon).", "r²SCAN+rVV10 relaxation, 4 runs (123 atoms): 223 to 1,030 s each on 8 vCPUs (AMD EPYC, Intel Xeon).", "r²SCAN+rVV10 single point, 3 runs (123 atoms): 272 to 1,104 s each on 16 vCPUs (AMD EPYC, Intel Xeon).", "rev-vdW-DF2 relaxation (123 atoms): 273 s on 8 vCPUs (AMD EPYC).", "rev-vdW-DF2 single point (123 atoms): 156 s on 16 vCPUs (Intel Xeon).", "vdW-DF2 relaxation (123 atoms): 922 s on 8 vCPUs (Intel Xeon).", "vdW-DF2 single point (123 atoms): 78 s on 16 vCPUs (AMD EPYC)."]}